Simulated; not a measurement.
{"formula": "Y6PtSe3S2", "space_group": "C2/m", "property": "electric field gradients and quadrupole couplings", "method": {"name": "r²SCAN", "program": "dft", "known_error": "In our tests on 74 crystals, 83 quadrupole couplings of various elements lay typically 10% from the measured ones, and within 25% four times in five, though small ones can be far off."}, "notes": ["The gradients are for atoms at rest. Vzz is the tensor's principal value of largest size. A coupling is the size of eQVzz/h, for the isotope's tabulated quadrupole moment Q (Stone, IAEA, INDC(NDS)-0833, 2021). A site's number counts its element's sites in the structure's order.", "Spin–orbit coupling is left out, which can move the gradients at and beside Pt. In our tests it moved some heavy elements' by next to nothing, and Bi's in Bi₂Se₃ by over half."], "caution": "Some of these results are doubtful; see the notes after them.", "values": {"sites": {"Y1": {"Vzz_1e21_V_per_m2": -6.81, "asymmetry": 0.17}, "Y2": {"Vzz_1e21_V_per_m2": 0.84, "asymmetry": 0.44}, "Y3": {"Vzz_1e21_V_per_m2": 4.6, "asymmetry": 0.31}, "Pt": {"Vzz_1e21_V_per_m2": null}, "Se1": {"Vzz_1e21_V_per_m2": 2.89, "asymmetry": 0.65}, "Se2": {"Vzz_1e21_V_per_m2": 1.6, "asymmetry": 0.2}, "S": {"Vzz_1e21_V_per_m2": -0.45, "asymmetry": 0.86, "Vzz_axis": "at 70° to its shortest bond (to Y)", "isotope": "33S", "quadrupole_coupling_size_MHz": 0.754, "highest_NQR_line_MHz": 0.421}}}, "structure": {"cell": {"a": 17.741, "b": 3.974, "c": 8.176, "beta": 103.77}, "sites": [["Y", "4i", 0.1635, 0, 0.0931], ["Y", "4i", 0.1702, 0, 0.5724], ["Y", "4i", 0.4974, 0, 0.7639], ["Pt", "2a", 0, 0, 0], ["Se", "2c", 0, 0, 0.5], ["Se", "4i", 0.3306, 0, 0.1697], ["S", "4i", 0.3309, 0, 0.6627]], "relaxed_in": "r²SCAN", "starting_structure": "a calculated one from the Alexandria database"}, "ground_state": {"method": "r²SCAN", "program": "dft", "energy_above_hull_meV_per_atom": 14, "magnetic_order": "none"}, "notes_on_the_results": {"notes": ["In 10²¹ V/m², Vzz comes out as −24.2 (asymmetry 0.64) at Pt. That isn't given as a value, since it's what is left of large parts that cancel, on which our codes have disagreed.", "By Löwdin's projections, S's p orbital along the axis of Vzz holds 1.58 electrons, and the two across it 1.58 each on average. These counts move charge from anions to cations, so they compare only between sites with like neighbours, and to about 0.03 electron. In our tests an imbalance of under 0.2 electron followed the gradient poorly.", "At Y1, Y2, Y3, Se1 and Se2, a coarser mesh of k-points may change the gradient by up to a quarter, or by 0.04 × 10²¹ V/m² where it is small.", "Where the asymmetry is near 1, Vzz's sign and axis say little."]}, "run_times": {"this_property": ["r²SCAN single point with electric field gradients, 2 runs (12 atoms): 15 s (405 k-points) and 29 s (756 k-points) on 16 vCPUs (AMD EPYC).", "r²SCAN single point (12 atoms, 405 k-points): 21 s on 16 vCPUs (AMD EPYC).", "Together these used 17 vCPU-minutes."]}}